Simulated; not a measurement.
{"series": "on amorphous Ta₂O₅ with 4.7 OH per nm²: ZrCp(NMe₂)₃ loses one NMe₂ after another, the first as it arrives from the gas", "what_changes": "the number of ligands already lost", "about": "These values are gathered from the members' own records, and the series may have further members that aren't given here. A pair of members is compared in the methods that have both. The methods disagree on it if two put it in opposite orders, each by more than any stated margin, and it's otherwise too close to tell if one is within that margin. Signs are counted likewise. A percentage is null where the mean size is within the margin. Agreement between methods doesn't show that they're right.", "quantities": [{"quantity": "the reaction energy, in eV", "methods_and_checks": ["Plane-wave PAW DFT on slabs in the DFT code, with no zero-point terms. A learned potential proposed the structures, r²SCAN+rVV10 converged them, and any other method is a single point on those. This sort of step missed our check against measurements. Against 4 measured apparent activation energies, of silanes with silica's OH and of water with Al–CH₃, with zero-point terms added, r²SCAN+rVV10 was off by 0.27 eV on average (31% of their mean size), and too low in 2. On the same structures the error was 0.26 eV (30%) in HSE06-D3(BJ), 0.28 eV (33%) in rev-vdW-DF2, 0.48 eV (56%) in RPBE. Of 5 differences over 0.3 eV between those cases, r²SCAN+rVV10 had the right sign in 3, and was off by 0.45 eV (55%) on average. One reference was measured in supercritical CO₂, and one is our slope through two measured rates. No barrier of a metal precursor, or on a nitride, was checked. As a rough test of energies, one molecule's ligand exchanges in r²SCAN+rVV10 released this share of a whole cycle's measured heat, which includes the film's condensation: 72% for Al₂O₃. RPBE has no dispersion term, so can put a state that dispersion binds, as it does a large adsorbed molecule, far too high. The methods' agreement is therefore also counted without it."], "members": [{"member": "0", "note": "In RPBE another of its products lies lower. It lies at whichever site of one amorphous patch its own search chose, so a difference from another member can be that of their sites.", "r²SCAN+rVV10": -1.99, "HSE06-D3(BJ)": -2.13, "rev-vdW-DF2": -1.77, "RPBE": -1.02, "ωB97M-V": -2.04}, {"member": "1", "note": "Its own record lists a doubt. It counts from a metastable form of the surface, which other members may not. It lies at whichever site of one amorphous patch its own search chose, so a difference from another member can be that of their sites.", "r²SCAN+rVV10": -0.45, "HSE06-D3(BJ)": -0.43, "rev-vdW-DF2": -0.4, "RPBE": -0.63, "ωB97M-V": -0.54}], "agreement": {"margin": 0.03, "all methods but RPBE": {"on_each_member's_sign": {"agree": 2, "disagree": 0}, "on_each_pair's_order": {"agree": 1, "disagree": 0}}, "all methods": {"on_each_member's_sign": {"agree": 2, "disagree": 0}, "on_each_pair's_order": {"agree": 1, "disagree": 0}}, "HSE06-D3(BJ) against r²SCAN+rVV10": {"on_each_member's_sign": {"agree": 2, "disagree": 0}, "on_each_pair's_order": {"agree": 1, "disagree": 0}, "mean_difference": -0.06, "mean_absolute_difference_as_percent_of_the_mean_size": 6.6, "mean_absolute_difference_in_changes_between_members_as_percent_of_their_mean_size": 10.4}, "rev-vdW-DF2 against r²SCAN+rVV10": {"on_each_member's_sign": {"agree": 2, "disagree": 0}, "on_each_pair's_order": {"agree": 1, "disagree": 0}, "mean_difference": 0.135, "mean_absolute_difference_as_percent_of_the_mean_size": 11.1, "mean_absolute_difference_in_changes_between_members_as_percent_of_their_mean_size": 11.0}, "ωB97M-V against r²SCAN+rVV10": {"on_each_member's_sign": {"agree": 2, "disagree": 0}, "on_each_pair's_order": {"agree": 1, "disagree": 0}, "mean_difference": -0.07, "mean_absolute_difference_as_percent_of_the_mean_size": 5.7, "mean_absolute_difference_in_changes_between_members_as_percent_of_their_mean_size": 2.6}, "RPBE against r²SCAN+rVV10": {"on_each_member's_sign": {"agree": 2, "disagree": 0}, "on_each_pair's_order": {"agree": 1, "disagree": 0}, "mean_difference": 0.395, "mean_absolute_difference_as_percent_of_the_mean_size": 47.1, "mean_absolute_difference_in_changes_between_members_as_percent_of_their_mean_size": 74.7}}}]}